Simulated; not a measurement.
{"formula": "K3TlIn2Br6", "space_group": "C2/m", "property": "spin–orbit splittings at the band edges", "method": {"name": "r²SCAN with spin–orbit coupling", "program": "dft", "known_error": "In our tests on 11 semiconductors with no atom heavier than tellurium, r²SCAN's split-off energies were typically 5% under the measured ones (in Carrier and Wei, arXiv:cond-mat/0403409), while its gaps are usually too narrow, and its spin splittings have had only one test against measurement (Sakano et al., arXiv:1205.3005)."}, "notes": ["The bands, and so the gap, were made self-consistent with spin–orbit coupling, with no atom moved.", "The crystal has an inversion, which with time reversal keeps every level twofold, so no band's spins are split.", "Coordinates of k are in the reciprocal axes of the conventional cell.", "The remaining notes are on the crystal's structure and ground state.", "Without spin–orbit coupling, the gap in r²SCAN+rVV10 of a halide of Tl or Pb is typically about 10% too narrow.", "With spin–orbit coupling a gap in r²SCAN+rVV10 is usually too narrow, so it needn't be nearer the real one than the gap without."], "structure": {"cell": {"a": 20.326, "b": 4.619, "c": 9.343, "beta": 104.22}, "sites": [["K", "2a", 0, 0, 0], ["K", "4i", 0.3334, 0, 0.6668], ["Tl", "2c", 0, 0, 0.5], ["In", "4i", 0.3332, 0, 0.1666], ["Br", "4i", 0.1655, 0, 0.0866], ["Br", "4i", 0.1684, 0, 0.5804], ["Br", "4i", 0.4987, 0, 0.7543]], "relaxed_in": "r²SCAN+rVV10", "starting_structure": "a calculated one from the Alexandria database"}, "values": {"r²SCAN_gap_without_the_coupling_eV": 3.09, "r²SCAN_gap_with_the_coupling_eV": 2.98, "valence_top_at": "zone-boundary point k = (1, 0, −0.5)", "conduction_bottom_at": "zone-boundary point k = (1, 0, −0.5)", "valence_spin_splitting_meV": 0, "valence_spin_splitting_coefficient_α_eV_Å": 0, "conduction_spin_splitting_meV": 0, "conduction_spin_splitting_coefficient_α_eV_Å": 0}, "ground_state": {"method": "r²SCAN+rVV10", "program": "dft", "energy_above_hull_meV_per_atom": 37, "magnetic_order": "none"}, "notes_on_the_results": {"notes": ["Without the coupling, neither edge is a threefold level that lies clear of the other bands, so no split-off energy is given."]}, "run_times": {"this_property": ["r²SCAN single point, 2 runs (12 atoms): 14 s (24 k-points) and 19 s (96 k-points) on 4 vCPUs (Intel Xeon).", "r²SCAN single point with band energies (12 atoms, 24 k-points, bands at 75 k-points): 14 s on 16 vCPUs (Intel Xeon).", "r²SCAN single point with band energies, 2 runs (12 atoms, 24 k-points): 18 s (bands at 26 k-points) and 22 s (bands at 32 k-points) on 4 vCPUs (Intel Xeon).", "r²SCAN+SOC single point with band energies (12 atoms, 24 k-points, with a search for the band edges over many further k-points): 23 s on 16 vCPUs (Intel Xeon).", "Together these used 15 vCPU-minutes."]}}